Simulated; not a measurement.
{"formula": "Cs2N2Te", "space_group": "R-3m", "property": "effective masses", "method": {"name": "r²SCAN+rVV10 without spin–orbit coupling or phonons, as the bare bands' conductivity masses, averaged over each edge's carriers at 300 K", "program": "The DFT code and BoltzTraP2 26.3.1", "known_error": "In our tests against HSE06 with spin–orbit coupling, r²SCAN's mean masses were 8% off for the electrons of 12 semiconductors and 13% off for the holes of nine, which were mostly too light."}, "notes": ["A carrier's mass is the harmonic mean over directions.", "The distance to the next band is the least at one k-point, among the states within 0.1 eV of the edge.", "Spin–orbit coupling on its heavy atoms can change the masses markedly.", "Coordinates of k are in the reciprocal axes of the conventional cell.", "The remaining notes are on the crystal's structure and ground state.", "The gap in r²SCAN+rVV10 is typically 20 to 30% too narrow, by our tests.", "With spin–orbit coupling a gap in r²SCAN+rVV10 is usually too narrow, so it needn't be nearer the real one than the gap without."], "values": {"electron_mass_mₑ": 1.5, "electron_masses_by_direction_mₑ": {"in the ab plane": 1.6, "along c": 1.2}, "electron_density_of_states_mass_mₑ": 2.6, "effective_density_of_conduction_states_at_300_K_per_cm3": 1e+20, "conduction_bottom_at": "Γ", "distance_to_the_next_conduction_band_eV": 0.0, "hole_mass_mₑ": 2.0, "hole_masses_by_direction_mₑ": {"in the ab plane": 1.9, "along c": 2.1}, "hole_density_of_states_mass_mₑ": 5.3, "effective_density_of_valence_states_at_300_K_per_cm3": 3.1e+20, "valence_top_at": "zone-boundary point k = (0, 0.5, 1)", "distance_to_the_next_valence_band_eV": 0.0}, "structure": {"cell": {"a": 6.218, "c": 15.559}, "sites": [["Cs", "6c", 0, 0, 0.2485], ["N", "6c", 0, 0, 0.4646], ["Te", "3a", 0, 0, 0]], "relaxed_in": "r²SCAN+rVV10", "starting_structure": "a calculated one from the Alexandria database"}, "ground_state": {"method": "r²SCAN+rVV10", "program": "dft", "energy_above_hull_meV_per_atom": 0, "magnetic_order": "none"}, "notes_on_the_results": {"notes": ["Two bands meet at the conduction bottom, to within 5 meV."]}, "run_times": {"this_property": ["r²SCAN+rVV10 single point with band energies (5 atoms, 4×4×4 k-mesh, bands at 44 k-points): 6 s on 4 vCPUs (Intel Xeon).", "r²SCAN+rVV10 single point with band energies, 4 runs (5 atoms, 4×4×4 k-mesh): from 5 s (bands at 281 k-points) to 8 s (bands at 320 k-points) on 16 vCPUs, summing to 24 s.", "BoltzTraP2, band interpolation and Boltzmann transport (5 atoms, 5 bands, 539 irreducible k-points): 5 s on 4 vCPUs (AMD EPYC).", "Together these used 7.1 vCPU-minutes."]}}